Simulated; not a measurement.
{"formula": "Rb4KCu3F12", "space_group": "I4/mmm", "property": "band gap", "method": {"name": "HSE06, without phonons or spin–orbit coupling", "program": "dft", "known_error": "In our tests on 44 magnetic insulators of 3d metals, HSE06 missed the measured gap, mostly an edge of absorption, by 0.7 eV on average, and was usually too wide."}, "notes": ["HSE06 can hold up moments and open a false gap in a compound of more than divalent copper that is really a metal.", "The remaining notes are on the crystal's structure and ground state.", "r²SCAN can choose the wrong magnetic order, or give one to a crystal that really has none."], "structure": {"cell": {"a": 8.517, "c": 8.387}, "sites": [["Rb", "8f", 0.25, 0.25, 0.25], ["K", "2a", 0, 0, 0], ["Cu", "2b", 0, 0, 0.5], ["Cu", "4c", 0, 0.5, 0], ["F", "4d", 0, 0.5, 0.25], ["F", "4e", 0, 0, 0.2812], ["F", "8i", 0.2864, 0, 0], ["F", "8j", 0.267, 0.5, 0]], "relaxed_in": "r²SCAN", "starting_structure": "a calculated one from the Alexandria database"}, "values": {"band_gap_eV": 1.95, "gap_type": null, "least_direct_gap_eV": null}, "ground_state": {"method": "r²SCAN", "program": "dft", "energy_above_hull_meV_per_atom": 6, "band_gap_eV": 0.53, "magnetic_order": "antiferromagnetic"}, "notes_on_the_results": {"notes": ["Whether the gap is direct is left open, since the calculated cell, of 40 atoms, is nearly 4 copies of a smaller one, whose bands it folds together.", "The remaining notes are on the crystal's structure and ground state.", "The crystal's relaxation began in space group Im-3m with 20 atoms in the primitive cell, and didn't keep that symmetry.", "Against the structure on which the magnetic orders were first compared, the lowest one's relaxation shifts atoms by up to 0.14 Å."]}, "run_times": {"this_property": ["HSE06 single point with band energies (40 atoms, 3×3×3 k-mesh, bands at 5 k-points, spin-polarised): 2.3 min on 32 vCPUs (Intel Xeon)."]}}